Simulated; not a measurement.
{"material": "amorphous P₀.₇Y₀.₃O₂.₂ on GaN", "family": "amorphous insulators on GaN and silicon carbide", "design": {"channel": "GaN", "host": "P", "guest": "Y", "share": 0.3, "nitrogen": 0}, "what": "one periodic stack of amorphous P₀.₇Y₀.₃O₂.₂ and GaN(0001), with two interfaces", "formula": "Ga120Y11H18N120O88P25", "method": "Quenched from the melt with the learned potential PET-MAD, and partly relaxed in r²SCAN with the channel's inner planes held. The barriers use this stack's line-up, HSE06 edges for the channel, and dielectric-dependent PBE0 edges for the vibrating glass. The channel is two mirrored halves, whose backs are capped with hydrogen and face each other across a gap.", "check_against_measurements": {"summary": "Barriers for holes were compared with 18 photoemission values from three groups, mostly of simple oxides on GaN. A change of insulator within one group's values was 0.63 eV off, against 1.03 eV for predicting no change, but among the metal oxides alone it was hardly better than predicting no change. Barriers for electrons failed the same check (1.6 eV off, no better than no change), and oxynitrides, the interface's own dipole and the other properties are unchecked.", "properties": {"barrier for holes": {"bar": "missed, with an error in a change of 0.63 eV, where 0.5 was allowed and predicting no change gives 1.03", "least_change_taken_as_resolved": "0.65 eV"}}, "failed": {"barrier for electrons": "an error in a change of 1.63 eV, against a bar of 0.50 and 1.60 for predicting no change"}}, "known_limit": "Against 12 measured cases on GaN and SiC, ten of this method's conduction edges were within about 0.8 eV, as often high as low. MgO's was about 3 eV too low, and that of an oxide of Al and Ti 1.5 eV too high. So a change in the barrier for electrons between insulators was no better than predicting none.", "caveats": ["By our own rule, a cell is partly crystallised if its cations' strongest Bragg peak is over half a perfect crystal's. Glassy ones have 0.15 to 0.4 of it, and some lie between.", "The hybrid's gaps of these glasses can miss those of real films by about 2 eV either way. Silica's is 9.9 eV against a measured 8.9 (Afanas'ev and Stesmans, 2000), and MgO's barriers on GaN are 2.3 eV for holes and 0.1 for electrons, against a measured 1.2 and 2.8 (Supardan and colleagues, 2019)."], "quench_ps": 13.8, "partly_crystallised": false, "strongest_bragg_peak_of_the_cations": 0.279, "barriers_ev": {"electrons": 3.634, "holes": 2.321}, "r2scan_gap_at_one_k_point_ev": 1.159, "largest_force_left_ev_angstrom": 0.088, "structure_from_learned_potential": {"lattice_angstrom": [[9.567, 5.524, 0.0], [-9.567, 5.524, 0.0], [0.0, 0.0, 49.421]], "sites_fractional": [["Ga", 0.0032, 0.4993, 0.5664], ["Ga", 0.1693, 0.8259, 0.5672], ["Ga", 0.9979, 0.9926, 0.5692], ["Ga", 0.1691, 0.3328, 0.5689], ["Ga", 0.3328, 0.6617, 0.566], ["Ga", 0.3377, 0.1659, 0.568], ["Ga", 0.5044, 0.5049, 0.5723], ["Ga", 0.6673, 0.8351, 0.5674], ["Ga", 0.4982, 0.9973, 0.5676], ["Ga", 0.6636, 0.331, 0.5615], ["Ga", 0.8342, 0.6685, 0.5688], ["Ga", 0.8352, 0.1652, 0.5662], ["N", 0.167, 0.6623, 0.5523], ["N", 0.3331, 0.9973, 0.5549], ["N", 0.1671, 0.1622, 0.5567], ["N", 0.3364, 0.4952, 0.5551], ["N", 0.4983, 0.8311, 0.5542], ["N", 0.5002, 0.3372, 0.5546], ["N", 0.669, 0.6691, 0.5554], ["N", 0.8371, 0.9994, 0.5541], ["N", 0.6658, 0.1655, 0.5537], ["N", 0.833, 0.4995, 0.5555], ["N", 0.0039, 0.8303, 0.555], ["N", 0.0016, 0.3314, 0.5548], ["Ga", 0.1673, 0.6668, 0.5142], ["Ga", 0.3332, 0.9994, 0.5154], ["Ga", 0.1662, 0.1656, 0.5162], ["Ga", 0.3342, 0.499, 0.5158], ["Ga", 0.4997, 0.8328, 0.5151], ["Ga", 0.4983, 0.3347, 0.515], ["Ga", 0.6663, 0.6665, 0.5161], ["Ga", 0.834, 0.9992, 0.5151], ["Ga", 0.6663, 0.1652, 0.5143], ["Ga", 0.8348, 0.5019, 0.5149], ["Ga", 0.0008, 0.8333, 0.5157], ["Ga", 0.0009, 0.3332, 0.5153], ["N", 0.0, 0.5, 0.5022], ["N", 0.1667, 0.8333, 0.5022], ["N", 0.0, 0.0, 0.5022], ["N", 0.1667, 0.3333, 0.5022], ["N", 0.3333, 0.6667, 0.5022], ["N", 0.3333, 0.1667, 0.5022], ["N", 0.5, 0.5, 0.5022], ["N", 0.6667, 0.8333, 0.5022], ["N", 0.5, 0.0, 0.5022], ["N", 0.6667, 0.3333, 0.5022], ["N", 0.8333, 0.6667, 0.5022], ["N", 0.8333, 0.1667, 0.5022], ["Ga", 0.0, 0.5, 0.4626], ["Ga", 0.1667, 0.8333, 0.4626], ["Ga", 0.0, 0.0, 0.4626], ["Ga", 0.1667, 0.3333, 0.4626], ["Ga", 0.3333, 0.6667, 0.4626], ["Ga", 0.3333, 0.1667, 0.4626], ["Ga", 0.5, 0.5, 0.4626], ["Ga", 0.6667, 0.8333, 0.4626], ["Ga", 0.5, 0.0, 0.4626], ["Ga", 0.6667, 0.3333, 0.4626], ["Ga", 0.8333, 0.6667, 0.4626], ["Ga", 0.8333, 0.1667, 0.4626], ["N", 0.1667, 0.6667, 0.4497], ["N", 0.3333, 1.0, 0.4497], ["N", 0.1667, 0.1667, 0.4497], ["N", 0.3333, 0.5, 0.4497], ["N", 0.5, 0.8333, 0.4497], ["N", 0.5, 0.3333, 0.4497], ["N", 0.6667, 0.6667, 0.4497], ["N", 0.8333, 1.0, 0.4497], ["N", 0.6667, 0.1667, 0.4497], ["N", 0.8333, 0.5, 0.4497], ["N", 0.0, 0.8333, 0.4497], ["N", 1.0, 0.3333, 0.4497], ["Ga", 0.1667, 0.6667, 0.4101], ["Ga", 0.3333, 1.0, 0.4101], ["Ga", 0.1667, 0.1667, 0.4101], ["Ga", 0.3333, 0.5, 0.4101], ["Ga", 0.5, 0.8333, 0.4101], ["Ga", 0.5, 0.3333, 0.4101], ["Ga", 0.6667, 0.6667, 0.4101], ["Ga", 0.8333, 1.0, 0.4101], ["Ga", 0.6667, 0.1667, 0.4101], ["Ga", 0.8333, 0.5, 0.4101], ["Ga", 0.0, 0.8333, 0.4101], ["Ga", 1.0, 0.3333, 0.4101], ["N", 0.0, 0.5, 0.3971], ["N", 0.1667, 0.8333, 0.3971], ["N", 0.0, 0.0, 0.3971], ["N", 0.1667, 0.3333, 0.3971], ["N", 0.3333, 0.6667, 0.3971], ["N", 0.3333, 0.1667, 0.3971], ["N", 0.5, 0.5, 0.3971], ["N", 0.6667, 0.8333, 0.3971], ["N", 0.5, 0.0, 0.3971], ["N", 0.6667, 0.3333, 0.3971], ["N", 0.8333, 0.6667, 0.3971], ["N", 0.8333, 0.1667, 0.3971], ["Ga", 0.0, 0.5, 0.3575], ["Ga", 0.1667, 0.8333, 0.3575], ["Ga", 0.0, 0.0, 0.3575], ["Ga", 0.1667, 0.3333, 0.3575], ["Ga", 0.3333, 0.6667, 0.3575], ["Ga", 0.3333, 0.1667, 0.3575], ["Ga", 0.5, 0.5, 0.3575], ["Ga", 0.6667, 0.8333, 0.3575], ["Ga", 0.5, 0.0, 0.3575], ["Ga", 0.6667, 0.3333, 0.3575], ["Ga", 0.8333, 0.6667, 0.3575], ["Ga", 0.8333, 0.1667, 0.3575], ["N", 0.1667, 0.6667, 0.3446], ["N", 0.3333, 1.0, 0.3446], ["N", 0.1667, 0.1667, 0.3446], ["N", 0.3333, 0.5, 0.3446], ["N", 0.5, 0.8333, 0.3446], ["N", 0.5, 0.3333, 0.3446], ["N", 0.6667, 0.6667, 0.3446], ["N", 0.8333, 1.0, 0.3446], ["N", 0.6667, 0.1667, 0.3446], ["N", 0.8333, 0.5, 0.3446], ["N", 0.0, 0.8333, 0.3446], ["N", 1.0, 0.3333, 0.3446], ["H", 0.3333, 1.0, 0.3239], ["H", 0.1667, 0.1667, 0.3239], ["H", 0.3333, 0.5, 0.3239], ["H", 0.5, 0.8333, 0.3239], ["H", 0.6667, 0.6667, 0.3239], ["H", 0.6667, 0.1667, 0.3239], ["H", 0.8333, 0.5, 0.3239], ["H", 0.0, 0.8333, 0.3239], ["H", 1.0, 0.3333, 0.3239], ["Ga", 0.0036, 0.5027, 0.9984], ["Ga", 0.1693, 0.8351, 0.0023], ["Ga", 0.0036, 0.9974, 0.9992], ["Ga", 0.1697, 0.3338, 0.0015], ["Ga", 0.3326, 0.6634, 0.0013], ["Ga", 0.3387, 0.1686, 0.9976], ["Ga", 0.4996, 0.4995, 0.0032], ["Ga", 0.6685, 0.8309, 0.9997], ["Ga", 0.5062, 0.0015, 0.002], ["Ga", 0.6709, 0.3446, 0.9977], ["Ga", 0.8399, 0.6686, 0.0029], ["Ga", 0.8359, 0.1735, 0.0015], ["N", 0.1698, 0.668, 0.0132], ["N", 0.3394, 0.0023, 0.0126], ["N", 0.1684, 0.1647, 0.0118], ["N", 0.3336, 0.5, 0.0151], ["N", 0.5021, 0.8304, 0.0129], ["N", 0.5027, 0.3345, 0.0134], ["N", 0.6697, 0.6674, 0.0132], ["N", 0.8351, 0.0018, 0.0111], ["N", 0.6686, 0.1745, 0.0127], ["N", 0.8372, 0.5008, 0.0137], ["N", 0.0035, 0.837, 0.0152], ["N", 0.0035, 0.3352, 0.0129], ["Ga", 0.1664, 0.6661, 0.0525], ["Ga", 0.3342, 0.0011, 0.0524], ["Ga", 0.1674, 0.166, 0.0518], ["Ga", 0.3331, 0.4999, 0.0536], ["Ga", 0.5001, 0.8323, 0.0527], ["Ga", 0.5007, 0.3326, 0.0524], ["Ga", 0.6672, 0.6668, 0.0529], ["Ga", 0.8342, 0.0002, 0.0519], ["Ga", 0.667, 0.169, 0.0524], ["Ga", 0.8335, 0.499, 0.0525], ["Ga", 0.0005, 0.8342, 0.0536], ["Ga", 0.0009, 0.3345, 0.0525], ["N", 0.0, 0.5, 0.0655], ["N", 0.1667, 0.8333, 0.0655], ["N", 0.0, 0.0, 0.0655], ["N", 0.1667, 0.3333, 0.0655], ["N", 0.3333, 0.6667, 0.0655], ["N", 0.3333, 0.1667, 0.0655], ["N", 0.5, 0.5, 0.0655], ["N", 0.6667, 0.8333, 0.0655], ["N", 0.5, 0.0, 0.0655], ["N", 0.6667, 0.3333, 0.0655], ["N", 0.8333, 0.6667, 0.0655], ["N", 0.8333, 0.1667, 0.0655], ["Ga", 0.0, 0.5, 0.1051], ["Ga", 0.1667, 0.8333, 0.1051], ["Ga", 0.0, 0.0, 0.1051], ["Ga", 0.1667, 0.3333, 0.1051], ["Ga", 0.3333, 0.6667, 0.1051], ["Ga", 0.3333, 0.1667, 0.1051], ["Ga", 0.5, 0.5, 0.1051], ["Ga", 0.6667, 0.8333, 0.1051], ["Ga", 0.5, 0.0, 0.1051], ["Ga", 0.6667, 0.3333, 0.1051], ["Ga", 0.8333, 0.6667, 0.1051], ["Ga", 0.8333, 0.1667, 0.1051], ["N", 0.1667, 0.6667, 0.1181], ["N", 0.3333, 1.0, 0.1181], ["N", 0.1667, 0.1667, 0.1181], ["N", 0.3333, 0.5, 0.1181], ["N", 0.5, 0.8333, 0.1181], ["N", 0.5, 0.3333, 0.1181], ["N", 0.6667, 0.6667, 0.1181], ["N", 0.8333, 1.0, 0.1181], ["N", 0.6667, 0.1667, 0.1181], ["N", 0.8333, 0.5, 0.1181], ["N", 0.0, 0.8333, 0.1181], ["N", 1.0, 0.3333, 0.1181], ["Ga", 0.1667, 0.6667, 0.1577], ["Ga", 0.3333, 1.0, 0.1577], ["Ga", 0.1667, 0.1667, 0.1577], ["Ga", 0.3333, 0.5, 0.1577], ["Ga", 0.5, 0.8333, 0.1577], ["Ga", 0.5, 0.3333, 0.1577], ["Ga", 0.6667, 0.6667, 0.1577], ["Ga", 0.8333, 1.0, 0.1577], ["Ga", 0.6667, 0.1667, 0.1577], ["Ga", 0.8333, 0.5, 0.1577], ["Ga", 0.0, 0.8333, 0.1577], ["Ga", 1.0, 0.3333, 0.1577], ["N", 0.0, 0.5, 0.1706], ["N", 0.1667, 0.8333, 0.1706], ["N", 0.0, 0.0, 0.1706], ["N", 0.1667, 0.3333, 0.1706], ["N", 0.3333, 0.6667, 0.1706], ["N", 0.3333, 0.1667, 0.1706], ["N", 0.5, 0.5, 0.1706], ["N", 0.6667, 0.8333, 0.1706], ["N", 0.5, 0.0, 0.1706], ["N", 0.6667, 0.3333, 0.1706], ["N", 0.8333, 0.6667, 0.1706], ["N", 0.8333, 0.1667, 0.1706], ["Ga", 0.0, 0.5, 0.2102], ["Ga", 0.1667, 0.8333, 0.2102], ["Ga", 0.0, 0.0, 0.2102], ["Ga", 0.1667, 0.3333, 0.2102], ["Ga", 0.3333, 0.6667, 0.2102], ["Ga", 0.3333, 0.1667, 0.2102], ["Ga", 0.5, 0.5, 0.2102], ["Ga", 0.6667, 0.8333, 0.2102], ["Ga", 0.5, 0.0, 0.2102], ["Ga", 0.6667, 0.3333, 0.2102], ["Ga", 0.8333, 0.6667, 0.2102], ["Ga", 0.8333, 0.1667, 0.2102], ["N", 0.1667, 0.6667, 0.2232], ["N", 0.3333, 1.0, 0.2232], ["N", 0.1667, 0.1667, 0.2232], ["N", 0.3333, 0.5, 0.2232], ["N", 0.5, 0.8333, 0.2232], ["N", 0.5, 0.3333, 0.2232], ["N", 0.6667, 0.6667, 0.2232], ["N", 0.8333, 1.0, 0.2232], ["N", 0.6667, 0.1667, 0.2232], ["N", 0.8333, 0.5, 0.2232], ["N", 0.0, 0.8333, 0.2232], ["N", 1.0, 0.3333, 0.2232], ["H", 0.3333, 1.0, 0.2438], ["H", 0.1667, 0.1667, 0.2438], ["H", 0.3333, 0.5, 0.2438], ["H", 0.5, 0.8333, 0.2438], ["H", 0.6667, 0.6667, 0.2438], ["H", 0.6667, 0.1667, 0.2438], ["H", 0.8333, 0.5, 0.2438], ["H", 0.0, 0.8333, 0.2438], ["H", 1.0, 0.3333, 0.2438], ["P", 0.3815, 0.3332, 0.7149], ["O", 0.171, 0.5269, 0.8853], ["O", 0.256, 0.2259, 0.6948], ["O", 0.0331, 0.6926, 0.6918], ["P", 0.7129, 0.6649, 0.8934], ["P", 0.6672, 0.8342, 0.933], ["O", 0.11, 0.1492, 0.8363], ["O", 0.5651, 0.9841, 0.9663], ["O", 0.4854, 0.6553, 0.6816], ["O", 0.2947, 0.6307, 0.6024], ["Y", 0.3963, 0.6478, 0.8901], ["O", 0.5016, 0.4308, 0.6986], ["O", 0.0019, 0.7812, 0.9242], ["O", 0.5277, 0.1118, 0.7052], ["O", 0.4794, 0.7976, 0.7251], ["O", 0.2108, 0.5282, 0.8367], ["O", 0.5347, 0.0104, 0.6042], ["O", 0.2168, 0.8509, 0.8461], ["O", 0.8139, 0.1901, 0.9633], ["O", 0.4095, 0.2206, 0.731], ["O", 0.8504, 0.684, 0.6057], ["O", 0.0407, 0.9923, 0.6836], ["O", 0.9654, 0.9497, 0.6057], ["O", 0.172, 0.6453, 0.6437], ["P", 0.3723, 0.1761, 0.6322], ["O", 0.6643, 0.8776, 0.6032], ["O", 0.3717, 0.915, 0.8044], ["Y", 0.6667, 0.0395, 0.7231], ["Y", 0.4969, 0.3512, 0.9369], ["P", 0.1446, 0.0697, 0.8154], ["P", 0.5706, 0.0018, 0.8595], ["O", 0.0089, 0.5616, 0.8552], ["O", 0.8192, 0.5327, 0.7185], ["P", 0.3296, 0.9633, 0.8289], ["O", 0.4667, 0.5007, 0.9657], ["P", 0.0153, 0.8289, 0.9531], ["O", 0.2013, 0.3624, 0.9642], ["P", 0.6854, 0.0836, 0.9486], ["O", 0.6853, 0.0148, 0.8419], ["O", 0.9347, 0.6531, 0.7977], ["O", 0.7895, 0.5394, 0.6685], ["O", 0.6894, 0.8069, 0.962], ["O", 0.3694, 0.1908, 0.9621], ["Y", 0.9821, 0.7313, 0.8408], ["Y", 0.3879, 0.8169, 0.7657], ["O", 0.6544, 0.1247, 0.881], ["O", 0.5762, 0.6294, 0.8796], ["O", 0.3215, 0.6183, 0.791], ["O", 0.8277, 0.9805, 0.7969], ["P", 0.6685, 0.0119, 0.6138], ["O", 0.8232, 0.1978, 0.7928], ["O", 0.4704, 0.0501, 0.8468], ["O", 0.1961, 0.791, 0.6028], ["O", 0.41, 0.1778, 0.602], ["O", 0.292, 0.4126, 0.6479], ["P", 0.896, 0.5619, 0.6886], ["P", 0.792, 0.4314, 0.7424], ["O", 0.6608, 0.9034, 0.6916], ["P", 0.193, 0.5079, 0.8045], ["O", 0.6924, 0.555, 0.9142], ["O", 0.8632, 0.0965, 0.7506], ["O", 0.5262, 0.5245, 0.6077], ["P", 0.4981, 0.7868, 0.6929], ["P", 0.4026, 0.0819, 0.7216], ["O", 0.8832, 0.6963, 0.9663], ["O", 0.3489, 0.4833, 0.9236], ["O", 0.4833, 0.8638, 0.8732], ["P", 0.7825, 0.0595, 0.778], ["O", 0.6833, 0.0199, 0.6439], ["P", 0.6555, 0.2331, 0.9014], ["O", 0.0639, 0.5311, 0.8006], ["P", 0.9166, 0.8159, 0.624], ["P", 0.1719, 0.6461, 0.6134], ["O", 0.4029, 0.8336, 0.6804], ["P", 0.0235, 0.6178, 0.7804], ["Y", 0.8764, 0.5321, 0.9353], ["O", 0.1432, 0.3129, 0.6053], ["O", 0.3299, 0.6271, 0.9638], ["O", 0.296, 0.0844, 0.8236], ["O", 0.1508, 0.8444, 0.9655], ["O", 0.0405, 0.2107, 0.6499], ["O", 0.9982, 0.5038, 0.9626], ["O", 0.831, 0.7061, 0.8737], ["O", 0.5188, 0.7693, 0.9244], ["O", 0.4803, 0.3035, 0.6468], ["O", 0.038, 0.8275, 0.6397], ["P", 0.0838, 0.481, 0.8597], ["O", 0.7994, 0.3547, 0.9039], ["O", 0.0024, 0.9575, 0.9616], ["Y", 0.1113, 0.2391, 0.756], ["O", 0.8061, 0.8119, 0.6436], ["O", 0.3423, 0.0429, 0.646], ["O", 0.8003, 0.1439, 0.6024], ["O", 0.6675, 0.3865, 0.7585], ["O", 0.1525, 0.7269, 0.7669], ["O", 0.2589, 0.0062, 0.7039], ["Y", 0.2127, 0.8374, 0.6631], ["Y", 0.5277, 0.5213, 0.6509], ["O", 0.9882, 0.326, 0.8567], ["O", 0.6198, 0.1454, 0.9293], ["O", 0.0295, 0.5265, 0.6029], ["O", 0.757, 0.8061, 0.9122], ["O", 0.9349, 0.435, 0.6879], ["O", 0.1622, 0.1264, 0.7873], ["O", 0.0568, 0.3644, 0.724], ["O", 0.8036, 0.3051, 0.729], ["O", 0.6265, 0.9778, 0.7691], ["O", 0.8589, 0.179, 0.6957], ["P", 0.33, 0.4955, 0.9538], ["O", 0.6796, 0.3937, 0.9614], ["Y", 0.8583, 0.0137, 0.663], ["Y", 0.9117, 0.1507, 0.8286], ["P", 0.1764, 0.2864, 0.6343], ["O", 0.7345, 0.0002, 0.9299], ["O", 0.2256, 0.1723, 0.631], ["O", 0.5346, 0.2567, 0.8985], ["O", 0.0391, 0.9156, 0.8183], ["P", 0.9286, 0.3237, 0.7078], ["O", 0.3838, 0.9933, 0.7459], ["P", 0.1515, 0.069, 0.7037], ["O", 0.107, 0.0697, 0.7323], ["O", 0.317, 0.3779, 0.7366], ["O", 0.1398, 0.3583, 0.7969], ["O", 0.9351, 0.5026, 0.7587]]}, "structure_after_r2scan": {"lattice_angstrom": [[9.567, 5.524, 0.0], [-9.567, 5.524, 0.0], [0.0, 0.0, 49.421]], "sites_fractional": [["Ga", 0.0021, 0.5005, 0.5666], ["Ga", 0.1681, 0.8277, 0.5667], ["Ga", 0.9971, 0.9941, 0.5685], ["Ga", 0.1661, 0.3315, 0.5693], ["Ga", 0.3309, 0.6622, 0.5664], ["Ga", 0.3335, 0.1652, 0.5682], ["Ga", 0.5014, 0.5047, 0.5725], ["Ga", 0.6649, 0.8352, 0.5673], ["Ga", 0.4964, 0.9975, 0.5669], ["Ga", 0.6636, 0.3317, 0.562], ["Ga", 0.8325, 0.6707, 0.569], ["Ga", 0.8333, 0.165, 0.5665], ["N", 0.1659, 0.6631, 0.5523], ["N", 0.3321, 0.9988, 0.5546], ["N", 0.1653, 0.1633, 0.5561], ["N", 0.3329, 0.495, 0.5556], ["N", 0.496, 0.8308, 0.554], ["N", 0.4984, 0.3358, 0.5554], ["N", 0.6661, 0.6685, 0.5555], ["N", 0.835, 0.9995, 0.5541], ["N", 0.6652, 0.1663, 0.5536], ["N", 0.8321, 0.5013, 0.5558], ["N", 0.0022, 0.8307, 0.5548], ["N", 0.9997, 0.332, 0.5551], ["Ga", 0.1673, 0.6668, 0.5143], ["Ga", 0.333, 0.9997, 0.5153], ["Ga", 0.166, 0.166, 0.5161], ["Ga", 0.3336, 0.4989, 0.5161], ["Ga", 0.4993, 0.8325, 0.5151], ["Ga", 0.4981, 0.3345, 0.5154], ["Ga", 0.6659, 0.6665, 0.5161], ["Ga", 0.8337, 0.9993, 0.5152], ["Ga", 0.6664, 0.1655, 0.5143], ["Ga", 0.8347, 0.5022, 0.5152], ["Ga", 0.0004, 0.8332, 0.5156], ["Ga", 0.0008, 0.3333, 0.5155], ["N", 0.0, 0.5, 0.5022], ["N", 0.1667, 0.8333, 0.5022], ["N", 0.0, 0.0, 0.5022], ["N", 0.1667, 0.3333, 0.5022], ["N", 0.3333, 0.6667, 0.5022], ["N", 0.3333, 0.1667, 0.5022], ["N", 0.5, 0.5, 0.5022], ["N", 0.6667, 0.8333, 0.5022], ["N", 0.5, 0.0, 0.5022], ["N", 0.6667, 0.3333, 0.5022], ["N", 0.8333, 0.6667, 0.5022], ["N", 0.8333, 0.1667, 0.5022], ["Ga", 0.0, 0.5, 0.4626], ["Ga", 0.1667, 0.8333, 0.4626], ["Ga", 0.0, 0.0, 0.4626], ["Ga", 0.1667, 0.3333, 0.4626], ["Ga", 0.3333, 0.6667, 0.4626], ["Ga", 0.3333, 0.1667, 0.4626], ["Ga", 0.5, 0.5, 0.4626], ["Ga", 0.6667, 0.8333, 0.4626], ["Ga", 0.5, 0.0, 0.4626], ["Ga", 0.6667, 0.3333, 0.4626], ["Ga", 0.8333, 0.6667, 0.4626], ["Ga", 0.8333, 0.1667, 0.4626], ["N", 0.1667, 0.6667, 0.4497], ["N", 0.3333, 1.0, 0.4497], ["N", 0.1667, 0.1667, 0.4497], ["N", 0.3333, 0.5, 0.4497], ["N", 0.5, 0.8333, 0.4497], ["N", 0.5, 0.3333, 0.4497], ["N", 0.6667, 0.6667, 0.4497], ["N", 0.8333, 1.0, 0.4497], ["N", 0.6667, 0.1667, 0.4497], ["N", 0.8333, 0.5, 0.4497], ["N", 0.0, 0.8333, 0.4497], ["N", 1.0, 0.3333, 0.4497], ["Ga", 0.1667, 0.6667, 0.4101], ["Ga", 0.3333, 1.0, 0.4101], ["Ga", 0.1667, 0.1667, 0.4101], ["Ga", 0.3333, 0.5, 0.4101], ["Ga", 0.5, 0.8333, 0.4101], ["Ga", 0.5, 0.3333, 0.4101], ["Ga", 0.6667, 0.6667, 0.4101], ["Ga", 0.8333, 1.0, 0.4101], ["Ga", 0.6667, 0.1667, 0.4101], ["Ga", 0.8333, 0.5, 0.4101], ["Ga", 0.0, 0.8333, 0.4101], ["Ga", 1.0, 0.3333, 0.4101], ["N", 0.0, 0.5, 0.3971], ["N", 0.1667, 0.8333, 0.3971], ["N", 0.0, 0.0, 0.3971], ["N", 0.1667, 0.3333, 0.3971], ["N", 0.3333, 0.6667, 0.3971], ["N", 0.3333, 0.1667, 0.3971], ["N", 0.5, 0.5, 0.3971], ["N", 0.6667, 0.8333, 0.3971], ["N", 0.5, 0.0, 0.3971], ["N", 0.6667, 0.3333, 0.3971], ["N", 0.8333, 0.6667, 0.3971], ["N", 0.8333, 0.1667, 0.3971], ["Ga", 0.0, 0.5, 0.3575], ["Ga", 0.1667, 0.8333, 0.3575], ["Ga", 0.0, 0.0, 0.3575], ["Ga", 0.1667, 0.3333, 0.3575], ["Ga", 0.3333, 0.6667, 0.3575], ["Ga", 0.3333, 0.1667, 0.3575], ["Ga", 0.5, 0.5, 0.3575], ["Ga", 0.6667, 0.8333, 0.3575], ["Ga", 0.5, 0.0, 0.3575], ["Ga", 0.6667, 0.3333, 0.3575], ["Ga", 0.8333, 0.6667, 0.3575], ["Ga", 0.8333, 0.1667, 0.3575], ["N", 0.1667, 0.6667, 0.3446], ["N", 0.3333, 1.0, 0.3446], ["N", 0.1667, 0.1667, 0.3446], ["N", 0.3333, 0.5, 0.3446], ["N", 0.5, 0.8333, 0.3446], ["N", 0.5, 0.3333, 0.3446], ["N", 0.6667, 0.6667, 0.3446], ["N", 0.8333, 1.0, 0.3446], ["N", 0.6667, 0.1667, 0.3446], ["N", 0.8333, 0.5, 0.3446], ["N", 0.0, 0.8333, 0.3446], ["N", 1.0, 0.3333, 0.3446], ["H", 0.3333, 1.0, 0.3239], ["H", 0.1667, 0.1667, 0.3239], ["H", 0.3333, 0.5, 0.3239], ["H", 0.5, 0.8333, 0.3239], ["H", 0.6667, 0.6667, 0.3239], ["H", 0.6667, 0.1667, 0.3239], ["H", 0.8333, 0.5, 0.3239], ["H", 0.0, 0.8333, 0.3239], ["H", 1.0, 0.3333, 0.3239], ["Ga", 0.0014, 0.5029, 0.9978], ["Ga", 0.1676, 0.8352, 0.0019], ["Ga", 0.0022, 0.9979, 0.999], ["Ga", 0.1673, 0.3331, 0.0016], ["Ga", 0.3305, 0.6634, 0.0013], ["Ga", 0.337, 0.1687, 0.9975], ["Ga", 0.4973, 0.4998, 0.0025], ["Ga", 0.6674, 0.8318, 0.0], ["Ga", 0.5042, 0.0018, 0.0019], ["Ga", 0.6689, 0.3453, 0.9974], ["Ga", 0.838, 0.6688, 0.0027], ["Ga", 0.8335, 0.1736, 0.0012], ["N", 0.1678, 0.6681, 0.013], ["N", 0.3375, 0.0022, 0.0125], ["N", 0.167, 0.1647, 0.0119], ["N", 0.3321, 0.5, 0.0151], ["N", 0.5008, 0.831, 0.0127], ["N", 0.5011, 0.3355, 0.0131], ["N", 0.6677, 0.6672, 0.013], ["N", 0.8344, 0.0027, 0.0111], ["N", 0.6669, 0.1746, 0.0127], ["N", 0.8355, 0.5012, 0.0134], ["N", 0.0021, 0.8372, 0.015], ["N", 0.0013, 0.3354, 0.0127], ["Ga", 0.166, 0.6662, 0.0525], ["Ga", 0.3338, 0.001, 0.0523], ["Ga", 0.1671, 0.166, 0.0519], ["Ga", 0.3331, 0.4999, 0.0536], ["Ga", 0.4998, 0.8325, 0.0527], ["Ga", 0.5006, 0.3329, 0.0522], ["Ga", 0.6668, 0.6665, 0.0528], ["Ga", 0.8343, 0.0006, 0.052], ["Ga", 0.6667, 0.1691, 0.0524], ["Ga", 0.8333, 0.499, 0.0524], ["Ga", 0.0004, 0.8342, 0.0535], ["Ga", 0.0005, 0.3346, 0.0524], ["N", 0.0, 0.5, 0.0655], ["N", 0.1667, 0.8333, 0.0655], ["N", 0.0, 0.0, 0.0655], ["N", 0.1667, 0.3333, 0.0655], ["N", 0.3333, 0.6667, 0.0655], ["N", 0.3333, 0.1667, 0.0655], ["N", 0.5, 0.5, 0.0655], ["N", 0.6667, 0.8333, 0.0655], ["N", 0.5, 0.0, 0.0655], ["N", 0.6667, 0.3333, 0.0655], ["N", 0.8333, 0.6667, 0.0655], ["N", 0.8333, 0.1667, 0.0655], ["Ga", 0.0, 0.5, 0.1051], ["Ga", 0.1667, 0.8333, 0.1051], ["Ga", 0.0, 0.0, 0.1051], ["Ga", 0.1667, 0.3333, 0.1051], ["Ga", 0.3333, 0.6667, 0.1051], ["Ga", 0.3333, 0.1667, 0.1051], ["Ga", 0.5, 0.5, 0.1051], ["Ga", 0.6667, 0.8333, 0.1051], ["Ga", 0.5, 0.0, 0.1051], ["Ga", 0.6667, 0.3333, 0.1051], ["Ga", 0.8333, 0.6667, 0.1051], ["Ga", 0.8333, 0.1667, 0.1051], ["N", 0.1667, 0.6667, 0.1181], ["N", 0.3333, 1.0, 0.1181], ["N", 0.1667, 0.1667, 0.1181], ["N", 0.3333, 0.5, 0.1181], ["N", 0.5, 0.8333, 0.1181], ["N", 0.5, 0.3333, 0.1181], ["N", 0.6667, 0.6667, 0.1181], ["N", 0.8333, 1.0, 0.1181], ["N", 0.6667, 0.1667, 0.1181], ["N", 0.8333, 0.5, 0.1181], ["N", 0.0, 0.8333, 0.1181], ["N", 1.0, 0.3333, 0.1181], ["Ga", 0.1667, 0.6667, 0.1577], ["Ga", 0.3333, 1.0, 0.1577], ["Ga", 0.1667, 0.1667, 0.1577], ["Ga", 0.3333, 0.5, 0.1577], ["Ga", 0.5, 0.8333, 0.1577], ["Ga", 0.5, 0.3333, 0.1577], ["Ga", 0.6667, 0.6667, 0.1577], ["Ga", 0.8333, 1.0, 0.1577], ["Ga", 0.6667, 0.1667, 0.1577], ["Ga", 0.8333, 0.5, 0.1577], ["Ga", 0.0, 0.8333, 0.1577], ["Ga", 1.0, 0.3333, 0.1577], ["N", 0.0, 0.5, 0.1706], ["N", 0.1667, 0.8333, 0.1706], ["N", 0.0, 0.0, 0.1706], ["N", 0.1667, 0.3333, 0.1706], ["N", 0.3333, 0.6667, 0.1706], ["N", 0.3333, 0.1667, 0.1706], ["N", 0.5, 0.5, 0.1706], ["N", 0.6667, 0.8333, 0.1706], ["N", 0.5, 0.0, 0.1706], ["N", 0.6667, 0.3333, 0.1706], ["N", 0.8333, 0.6667, 0.1706], ["N", 0.8333, 0.1667, 0.1706], ["Ga", 0.0, 0.5, 0.2102], ["Ga", 0.1667, 0.8333, 0.2102], ["Ga", 0.0, 0.0, 0.2102], ["Ga", 0.1667, 0.3333, 0.2102], ["Ga", 0.3333, 0.6667, 0.2102], ["Ga", 0.3333, 0.1667, 0.2102], ["Ga", 0.5, 0.5, 0.2102], ["Ga", 0.6667, 0.8333, 0.2102], ["Ga", 0.5, 0.0, 0.2102], ["Ga", 0.6667, 0.3333, 0.2102], ["Ga", 0.8333, 0.6667, 0.2102], ["Ga", 0.8333, 0.1667, 0.2102], ["N", 0.1667, 0.6667, 0.2232], ["N", 0.3333, 1.0, 0.2232], ["N", 0.1667, 0.1667, 0.2232], ["N", 0.3333, 0.5, 0.2232], ["N", 0.5, 0.8333, 0.2232], ["N", 0.5, 0.3333, 0.2232], ["N", 0.6667, 0.6667, 0.2232], ["N", 0.8333, 1.0, 0.2232], ["N", 0.6667, 0.1667, 0.2232], ["N", 0.8333, 0.5, 0.2232], ["N", 0.0, 0.8333, 0.2232], ["N", 1.0, 0.3333, 0.2232], ["H", 0.3333, 1.0, 0.2438], ["H", 0.1667, 0.1667, 0.2438], ["H", 0.3333, 0.5, 0.2438], ["H", 0.5, 0.8333, 0.2438], ["H", 0.6667, 0.6667, 0.2438], ["H", 0.6667, 0.1667, 0.2438], ["H", 0.8333, 0.5, 0.2438], ["H", 0.0, 0.8333, 0.2438], ["H", 1.0, 0.3333, 0.2438], ["P", 0.3527, 0.3299, 0.716], ["O", 0.16, 0.5421, 0.8827], ["O", 0.2303, 0.2184, 0.696], ["O", 0.9963, 0.6904, 0.6921], ["P", 0.6994, 0.6659, 0.8935], ["P", 0.659, 0.8347, 0.9336], ["O", 0.0935, 0.1429, 0.8357], ["O", 0.5551, 0.9884, 0.9655], ["O", 0.4714, 0.6615, 0.6819], ["O", 0.2933, 0.6386, 0.6029], ["Y", 0.3824, 0.6522, 0.8914], ["O", 0.4715, 0.4277, 0.6996], ["O", 0.9987, 0.7837, 0.924], ["O", 0.5072, 0.1277, 0.7033], ["O", 0.4579, 0.7901, 0.7271], ["O", 0.1801, 0.5374, 0.8335], ["O", 0.5289, 0.0129, 0.6035], ["O", 0.2042, 0.8605, 0.8478], ["O", 0.8075, 0.189, 0.9631], ["O", 0.3839, 0.2204, 0.7329], ["O", 0.836, 0.6936, 0.6056], ["O", 0.0205, 0.9843, 0.6844], ["O", 0.9702, 0.9577, 0.6049], ["O", 0.1682, 0.6538, 0.644], ["P", 0.3478, 0.1678, 0.6344], ["O", 0.6549, 0.8764, 0.6029], ["O", 0.3533, 0.9099, 0.8056], ["Y", 0.6319, 0.0424, 0.725], ["Y", 0.4904, 0.3485, 0.9366], ["P", 0.1401, 0.0764, 0.8141], ["P", 0.5608, 0.0016, 0.8602], ["O", 0.9847, 0.5661, 0.8542], ["O", 0.769, 0.5292, 0.716], ["P", 0.3181, 0.9667, 0.8298], ["O", 0.4594, 0.4992, 0.9649], ["P", 0.0123, 0.8299, 0.953], ["O", 0.1942, 0.3584, 0.9644], ["P", 0.6782, 0.0854, 0.9482], ["O", 0.6701, 0.0018, 0.8427], ["O", 0.9132, 0.6562, 0.7989], ["O", 0.7598, 0.5436, 0.6663], ["O", 0.6875, 0.8118, 0.9624], ["O", 0.3648, 0.1886, 0.9619], ["Y", 0.97, 0.745, 0.8406], ["Y", 0.3676, 0.8116, 0.7665], ["O", 0.6536, 0.1341, 0.8795], ["O", 0.5608, 0.6314, 0.8808], ["O", 0.2804, 0.5973, 0.787], ["O", 0.8301, 0.9972, 0.7953], ["P", 0.6604, 0.0109, 0.6136], ["O", 0.7816, 0.1889, 0.7964], ["O", 0.4626, 0.0506, 0.8468], ["O", 0.1897, 0.7948, 0.6025], ["O", 0.3729, 0.1627, 0.6038], ["O", 0.272, 0.4103, 0.6484], ["P", 0.8586, 0.5617, 0.6879], ["P", 0.7613, 0.4475, 0.7422], ["O", 0.6374, 0.9102, 0.6938], ["P", 0.153, 0.4978, 0.8023], ["O", 0.6833, 0.5552, 0.9138], ["O", 0.8346, 0.1145, 0.7516], ["O", 0.5132, 0.5208, 0.608], ["P", 0.4774, 0.7864, 0.6949], ["P", 0.3871, 0.0891, 0.7218], ["O", 0.8789, 0.6982, 0.9661], ["O", 0.3329, 0.4824, 0.9234], ["O", 0.4723, 0.8709, 0.8761], ["P", 0.759, 0.0632, 0.7794], ["O", 0.669, 0.0166, 0.6438], ["P", 0.6527, 0.2385, 0.9005], ["O", 0.0231, 0.5145, 0.7952], ["P", 0.911, 0.8261, 0.6238], ["P", 0.1693, 0.653, 0.6137], ["O", 0.3788, 0.8328, 0.6838], ["P", 0.9994, 0.6277, 0.7796], ["Y", 0.8703, 0.5344, 0.935], ["O", 0.1327, 0.3004, 0.6056], ["O", 0.3191, 0.623, 0.9641], ["O", 0.2914, 0.0917, 0.8236], ["O", 0.1473, 0.8433, 0.9652], ["O", 0.0174, 0.2115, 0.6505], ["O", 0.9929, 0.5054, 0.9621], ["O", 0.8152, 0.7115, 0.8732], ["O", 0.5094, 0.7666, 0.926], ["O", 0.4602, 0.2994, 0.6471], ["O", 0.0266, 0.8249, 0.6395], ["P", 0.0645, 0.4903, 0.8583], ["O", 0.796, 0.3607, 0.9033], ["O", 0.0022, 0.9598, 0.9614], ["Y", 0.0801, 0.2353, 0.7568], ["O", 0.8065, 0.8341, 0.6432], ["O", 0.3248, 0.0378, 0.6485], ["O", 0.7941, 0.1417, 0.6026], ["O", 0.6447, 0.4077, 0.7602], ["O", 0.1358, 0.7398, 0.769], ["O", 0.2346, 0.0016, 0.7073], ["Y", 0.1895, 0.8328, 0.6654], ["Y", 0.5055, 0.5156, 0.651], ["O", 0.9737, 0.3342, 0.8563], ["O", 0.6181, 0.1499, 0.9283], ["O", 0.0288, 0.5305, 0.6031], ["O", 0.7473, 0.8062, 0.9127], ["O", 0.8959, 0.434, 0.6884], ["O", 0.1653, 0.1444, 0.7869], ["O", 0.0261, 0.3718, 0.7252], ["O", 0.7747, 0.3177, 0.7312], ["O", 0.6048, 0.9663, 0.7709], ["O", 0.8248, 0.1838, 0.6978], ["P", 0.3205, 0.4928, 0.9538], ["O", 0.6744, 0.3942, 0.9611], ["Y", 0.838, 0.0169, 0.6659], ["Y", 0.8985, 0.1543, 0.8292], ["P", 0.1561, 0.2806, 0.6357], ["O", 0.7243, 0.9996, 0.9295], ["O", 0.2009, 0.1629, 0.6361], ["O", 0.5308, 0.2603, 0.8979], ["O", 0.0406, 0.9202, 0.8144], ["P", 0.8953, 0.3292, 0.7097], ["O", 0.3924, 0.0033, 0.7451], ["P", 0.1258, 0.0629, 0.7054], ["O", 0.0723, 0.065, 0.733], ["O", 0.2828, 0.3726, 0.7369], ["O", 0.0962, 0.3433, 0.7986], ["O", 0.9136, 0.5432, 0.7542]]}, "definitions": "The barrier for holes is the channel's valence edge less the insulator's, and that for electrons is the insulator's conduction edge less the channel's. By our own rule, the glass's valence edge passes over one filled level for every 20 anions, which in oxides usually puts it 0.2 to 0.7 eV under the highest, and with nitrogen can put it further. Its conduction edge passes over up to as many empty levels that are spread over fewer than ten atoms.", "run_times": ["r²SCAN and HSE06 on the channel's crystal (4 atoms): 11 s on 16 vCPUs (Intel Xeon).", "melt, quench and vibrations of the glass with PET-MAD, 6 runs (109 atoms): 1,951 to 2,861 s each on 4 vCPUs (AMD EPYC).", "r²SCAN relaxation of the glass in the DFT code, 6 runs (109 atoms): 300 to 1,127 s each on 16 vCPUs (AMD EPYC, Intel Xeon).", "levels of the glass in the DFT code, once with HSE06 and twice with dielectric-dependent PBE0, 6 runs (109 atoms): 216 to 643 s each on 16 vCPUs (AMD EPYC, Intel Xeon).", "melt and quench of the insulator on the channel with PET-MAD, 10 runs (292 atoms): 1,308 to 1,960 s each on 16 vCPUs (AMD EPYC).", "r²SCAN relaxation of the stack in the DFT code, 10 runs (382 atoms): 491 to 900 s each on 16 vCPUs (AMD EPYC, Intel Xeon)."]}